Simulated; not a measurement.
{"formula": "NbIrP", "space_group": "Pnma", "property": "relaxed structure and formation energy", "method": {"name": "r²SCAN", "program": "our DFT code", "known_error": "On compounds other than oxides and halides in our tests, it missed measured formation enthalpies by 0.06 eV per atom and volumes by 1.6% on average. Its competing phases and elements may have used any of our builds. Put on one zero, their energies agreed within 0.13 meV per atom in nine of ten, but about one magnetic run in fifty ended in another state."}, "notes": ["A learned potential took the relaxation's first steps, and DFT finished it. No distortion of lower symmetry was looked for, except any that an order of spins or orbitals brings, so the crystal may be unstable against one.", "The values with spin–orbit coupling rest on a further run, with no atom moved and the spins started along c. All the others leave it out. In our tests on six compounds, our DFT code and VASP differed by 0.01 eV per atom on average in the coupling's effect on the formation energy.", "The hull is built from a list of measured and predicted phases of these elements, in the same method. Most of those were relaxed by a learned potential and then loosely by DFT, which in a few left the potential's cell as it was.", "In our tests the cohesive energies of 22 transition metals missed by 0.4 eV per atom on average, and a compound carries its elements' errors in proportion.", "The states at the Fermi level are averaged over about 0.1 eV.", "The formation energy is relative to bcc Nb, fcc Ir and black P (measured enthalpies usually start from red P or else from white P, which lies higher).", "Our list of phases has no other structure of this formula, so none was compared."], "caution": "Some of these results are doubtful; see the notes after them.", "structure": {"cell": {"a": 6.208, "b": 3.901, "c": 7.146}, "sites": [["Nb", "4c", 0.0309, 0.25, 0.1685], ["Ir", "4c", 0.1388, 0.25, 0.5709], ["P", "4c", 0.2568, 0.25, 0.8805]], "relaxed_in": "r²SCAN", "before_relaxation": {"source": "a calculated one from the Alexandria database", "space_group": "Pnma", "cell": {"a": 6.21, "b": 3.926, "c": 7.218}, "sites": [["Nb", "4c", 0.0303, 0.25, 0.1691], ["Ir", "4c", 0.1385, 0.25, 0.5708], ["P", "4c", 0.2549, 0.25, 0.8805]]}}, "values": {"formation_energy_eV_per_atom": -0.836, "energy_above_hull_meV_per_atom": 71, "cohesive_energy_eV_per_atom": 6.48, "band_gap_eV": 0.0, "states_at_fermi_level_per_eV_per_atom": 0.32, "unenhanced_sommerfeld_coefficient_mJ_per_K2_per_mol_of_atoms": 0.76, "density_g_per_cm3": 12.13, "volume_Å3_per_atom": 14.42, "magnetic_order": "antiferromagnetic", "kind_of_order_is_decided_in_this_method": true, "net_moment_μB_per_formula_unit": 0.0, "formation_energy_with_spin_orbit_eV_per_atom": -0.821, "band_gap_with_spin_orbit_eV": 0.0, "states_at_fermi_level_with_spin_orbit_per_eV_per_atom": 0.34, "dimensions_of_bonding": 3, "is_polar": false, "nearest_neighbours_Å": {"Ir–P": 2.33, "Nb–P": 2.49}, "neighbours": {"Nb": "5 P (1 at 2.49, 2 at 2.67 and 2 at 2.80 Å), 6 Ir at 2.90 to 2.98 Å and 4 Nb (2 at 3.12 and 2 at 3.32 Å)", "Ir": "4 P (1 at 2.33, 1 at 2.40 and 2 at 2.46 Å), 2 Ir at 2.79 Å and 6 Nb at 2.90 to 2.98 Å [IrP₄ tetrahedron, angles 100 to 116°]", "P": "4 Ir (1 at 2.33, 1 at 2.40 and 2 at 2.46 Å) and 5 Nb (1 at 2.49, 2 at 2.67 and 2 at 2.80 Å)"}, "lowest_mixture_of_other_formulas": [{"formula": "NbP", "space_group": "I4_1md", "share_of_atoms": 0.476, "formation_energy_eV_per_atom": -1.107, "structure_is_from": "the Materials Project"}, {"formula": "NbIr3", "space_group": "P6_3/mmc", "share_of_atoms": 0.381, "formation_energy_eV_per_atom": -0.687, "structure_is_by_analogy": true}, {"formula": "IrP2", "space_group": "P2_1/c", "share_of_atoms": 0.143, "formation_energy_eV_per_atom": -0.829, "structure_is_from": "the Materials Project"}], "energy_above_that_mixture_meV_per_atom": 71}, "notes_on_the_results": {"notes": ["Through its 5 P, Nb shares edges with 6 Nb and 6 Ir, and corners with 8 Nb (Nb–P–Nb 135 to 139°) and 8 Ir. Through its 4 P, Ir shares edges with 6 Nb and 2 Ir, and corners with 8 Nb and 8 Ir (Ir–P–Ir 105 to 127°).", "The NbIr₃ in the mixture lies 9 meV per atom below a measured form, which is in space group Pm-3m (COD 1538111).", "The relaxed crystal is itself among the listed phases, one built by analogy with a form of NbRhP.", "DFT often gives a metal weak moments that the real one lacks, so this one's may not be real.", "In its magnetic order, a distortion shifts atoms by up to 0.01 Å, which is averaged out in the structure that is given."]}, "run_times": {"relaxation_and_ground_state": ["The learned potential PET-MAD, first guess at the structure, which DFT may not use (12 atoms): 15 s on 4 vCPUs (AMD EPYC).", "Our DFT code, r²SCAN single point, 7 runs (12 atoms): from 10 s (200 k-points, light settings) to 44 s (200 k-points, spin-polarised, light settings) on 4 vCPUs (Intel Xeon), summing to 3.6 min.", "Our DFT code, r²SCAN single point, 13 runs (spin-polarised): from 12 s (12 atoms, 200 k-points, light settings) to 69 s (24 atoms, 96 k-points, light settings) on 16 vCPUs, summing to 7.1 min.", "Our DFT code, r²SCAN relaxation, 2 runs (spin-polarised): 19 s (24 atoms, 108 k-points, 5 steps) and 38 s (12 atoms, 224 k-points, 8 steps) on 16 vCPUs.", "Our DFT code, r²SCAN single point (12 atoms, 200 k-points, spin-polarised, light settings): 4.4 min on 4 vCPUs (Intel Xeon).", "Our DFT code, r²SCAN single point (24 atoms, 96 k-points, spin-polarised, light settings): 85 s on 16 vCPUs (Intel Xeon).", "Our DFT code, r²SCAN single point with band energies (24 atoms, 264 k-points, bands at 210 k-points, spin-polarised): 96 s on 16 vCPUs (AMD EPYC).", "Our DFT code, r²SCAN single point with density of states (24 atoms, 70 k-points, 560-point k-mesh for the density of states, spin-polarised): 65 s on 16 vCPUs (Intel Xeon).", "Our DFT code, r²SCAN+SOC single point with density of states (24 atoms, 70 k-points, 560-point k-mesh for the density of states): 4.0 min on 16 vCPUs (Intel Xeon).", "Together these used 4.9 vCPU-hours."]}}